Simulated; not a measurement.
{"series": "Ions by the loss of Cl from PClX2, in the gas", "what_changes": "the ligand X", "about": "These values are gathered from the members' own records, and the series may have further members that aren't given here. A pair of members is compared in the methods that have both. The methods disagree on it if two put it in opposite orders, each by more than any stated margin, and it's otherwise too close to tell if one is within that margin. Signs are counted likewise. A percentage is null where the mean size is within the margin. Agreement between methods doesn't show that they're right.", "quantities": [{"quantity": "the threshold at 0 K of dissociative attachment, with the electron on what is lost, in eV", "methods_and_checks": ["A threshold is the least energy that an electron has to bring for the parts at rest, with no barrier or resonance calculated, and a negative one means that the step gives out energy. Single points in PySCF, in a triple-zeta basis with diffuse functions (quadruple zeta for CCSD(T)), on ωB97X-D3(BJ) structures, with a shared spin–orbit shift and, unless the value is vertical, zero-point energy. A member may never have been made. Each ion has the lowest form that any start reached. Other isomers weren't searched for, and may lie lower. Thresholds of attachment aren't checked against measurements."], "members": [{"member": "e⁻ + PH2Cl → PH2 + Cl⁻ (X = H)", "ωB97M-V": -0.2, "PBE0-D3(BJ)": -0.21, "r²SCAN-D4": -0.32, "B2GP-PLYP-D3(BJ)": -0.29, "CCSD(T)": -0.28}, {"member": "e⁻ + PF2Cl → PF2 + Cl⁻ (X = F)", "ωB97M-V": 0.16, "PBE0-D3(BJ)": 0.13, "r²SCAN-D4": 0.11, "B2GP-PLYP-D3(BJ)": 0.07, "CCSD(T)": 0.14}, {"member": "e⁻ + PClBr2 → PBr2 + Cl⁻ (X = Br)", "ωB97M-V": -0.32, "PBE0-D3(BJ)": -0.34, "r²SCAN-D4": -0.4, "B2GP-PLYP-D3(BJ)": -0.38, "CCSD(T)": -0.37}], "agreement": {"margin": 0.05, "all methods": {"on_each_member's_sign": {"agree": 3, "disagree": 0}, "on_each_pair's_order": {"agree": 3, "disagree": 0}}, "PBE0-D3(BJ) against ωB97M-V": {"on_each_member's_sign": {"agree": 3, "disagree": 0}, "on_each_pair's_order": {"agree": 3, "disagree": 0}, "mean_difference": -0.02, "mean_absolute_difference_as_percent_of_the_mean_size": 8.8, "mean_absolute_difference_in_changes_between_members_as_percent_of_their_mean_size": 4.2}, "r²SCAN-D4 against ωB97M-V": {"on_each_member's_sign": {"agree": 3, "disagree": 0}, "on_each_pair's_order": {"agree": 3, "disagree": 0}, "mean_difference": -0.0833, "mean_absolute_difference_as_percent_of_the_mean_size": 36.8, "mean_absolute_difference_in_changes_between_members_as_percent_of_their_mean_size": 14.6}, "B2GP-PLYP-D3(BJ) against ωB97M-V": {"on_each_member's_sign": {"agree": 3, "disagree": 0}, "on_each_pair's_order": {"agree": 3, "disagree": 0}, "mean_difference": -0.08, "mean_absolute_difference_as_percent_of_the_mean_size": 35.3, "mean_absolute_difference_in_changes_between_members_as_percent_of_their_mean_size": 6.2}, "CCSD(T) against ωB97M-V": {"on_each_member's_sign": {"agree": 3, "disagree": 0}, "on_each_pair's_order": {"agree": 3, "disagree": 0}, "mean_difference": -0.05, "mean_absolute_difference_as_percent_of_the_mean_size": 22.1, "mean_absolute_difference_in_changes_between_members_as_percent_of_their_mean_size": 12.5}}}, {"quantity": "the threshold at 0 K of dissociative ionisation, in eV", "methods_and_checks": ["A threshold is the least energy that an electron has to bring for the parts at rest, with no barrier or resonance calculated, and a negative one means that the step gives out energy. Single points in PySCF, in a triple-zeta basis with diffuse functions (quadruple zeta for CCSD(T)), on ωB97X-D3(BJ) structures, with a shared spin–orbit shift and, unless the value is vertical, zero-point energy. A member may never have been made. Each ion has the lowest form that any start reached. Other isomers weren't searched for, and may lie lower. The check that follows covers only the members that are marked as within it. On 16 measured thresholds of dissociative ionisation (of halomethanes, three hydrides and three carbonyls), ωB97M-V is off by a mean of 0.25 eV (2.1%), which passes the limit of 3% that was set beforehand, as do its trends."], "members": [{"member": "e⁻ + PH2Cl → PH2⁺ + Cl + 2 e⁻ (X = H)", "ωB97M-V": 13.06, "PBE0-D3(BJ)": 13.3, "r²SCAN-D4": 13.41, "B2GP-PLYP-D3(BJ)": 13.01, "CCSD(T)": 13.04}, {"member": "e⁻ + PF2Cl → PF2⁺ + Cl + 2 e⁻ (X = F)", "ωB97M-V": 12.48, "PBE0-D3(BJ)": 12.67, "r²SCAN-D4": 12.71, "B2GP-PLYP-D3(BJ)": 12.45, "CCSD(T)": 12.48}, {"member": "e⁻ + PClBr2 → PBr2⁺ + Cl + 2 e⁻ (X = Br)", "ωB97M-V": 11.63, "PBE0-D3(BJ)": 11.67, "r²SCAN-D4": 11.64, "B2GP-PLYP-D3(BJ)": 11.53, "CCSD(T)": 11.56}], "agreement": {"margin": 0.05, "all methods": {"on_each_member's_sign": {"agree": 3, "disagree": 0}, "on_each_pair's_order": {"agree": 3, "disagree": 0}}, "PBE0-D3(BJ) against ωB97M-V": {"on_each_member's_sign": {"agree": 3, "disagree": 0}, "on_each_pair's_order": {"agree": 3, "disagree": 0}, "mean_difference": 0.157, "mean_absolute_difference_as_percent_of_the_mean_size": 1.3, "mean_absolute_difference_in_changes_between_members_as_percent_of_their_mean_size": 14.0}, "r²SCAN-D4 against ωB97M-V": {"on_each_member's_sign": {"agree": 3, "disagree": 0}, "on_each_pair's_order": {"agree": 3, "disagree": 0}, "mean_difference": 0.197, "mean_absolute_difference_as_percent_of_the_mean_size": 1.6, "mean_absolute_difference_in_changes_between_members_as_percent_of_their_mean_size": 23.8}, "B2GP-PLYP-D3(BJ) against ωB97M-V": {"on_each_member's_sign": {"agree": 3, "disagree": 0}, "on_each_pair's_order": {"agree": 3, "disagree": 0}, "mean_difference": -0.06, "mean_absolute_difference_as_percent_of_the_mean_size": 0.5, "mean_absolute_difference_in_changes_between_members_as_percent_of_their_mean_size": 4.9}, "CCSD(T) against ωB97M-V": {"on_each_member's_sign": {"agree": 3, "disagree": 0}, "on_each_pair's_order": {"agree": 3, "disagree": 0}, "mean_difference": -0.03, "mean_absolute_difference_as_percent_of_the_mean_size": 0.2, "mean_absolute_difference_in_changes_between_members_as_percent_of_their_mean_size": 4.9}}}, {"quantity": "the threshold at 0 K of dissociative attachment, with the electron on what remains, in eV", "methods_and_checks": ["A threshold is the least energy that an electron has to bring for the parts at rest, with no barrier or resonance calculated, and a negative one means that the step gives out energy. Single points in PySCF, in a triple-zeta basis with diffuse functions (quadruple zeta for CCSD(T)), on ωB97X-D3(BJ) structures, with a shared spin–orbit shift and, unless the value is vertical, zero-point energy. A member may never have been made. Each ion has the lowest form that any start reached. Other isomers weren't searched for, and may lie lower. Thresholds of attachment aren't checked against measurements."], "members": [{"member": "e⁻ + PH2Cl → PH2⁻ + Cl (X = H)", "ωB97M-V": 2.15, "PBE0-D3(BJ)": 2.16, "r²SCAN-D4": 2.12, "B2GP-PLYP-D3(BJ)": 2.11, "CCSD(T)": 2.03}, {"member": "e⁻ + PF2Cl → PF2⁻ + Cl (X = F)", "ωB97M-V": 2.98, "PBE0-D3(BJ)": 3.02, "r²SCAN-D4": 3.1, "B2GP-PLYP-D3(BJ)": 2.93, "CCSD(T)": 2.92}, {"member": "e⁻ + PClBr2 → PBr2⁻ + Cl (X = Br)", "ωB97M-V": 1.42, "PBE0-D3(BJ)": 1.49, "r²SCAN-D4": 1.55, "B2GP-PLYP-D3(BJ)": 1.38, "CCSD(T)": 1.28}], "agreement": {"margin": 0.05, "all methods": {"on_each_member's_sign": {"agree": 3, "disagree": 0}, "on_each_pair's_order": {"agree": 3, "disagree": 0}}, "PBE0-D3(BJ) against ωB97M-V": {"on_each_member's_sign": {"agree": 3, "disagree": 0}, "on_each_pair's_order": {"agree": 3, "disagree": 0}, "mean_difference": 0.04, "mean_absolute_difference_as_percent_of_the_mean_size": 1.8, "mean_absolute_difference_in_changes_between_members_as_percent_of_their_mean_size": 3.8}, "r²SCAN-D4 against ωB97M-V": {"on_each_member's_sign": {"agree": 3, "disagree": 0}, "on_each_pair's_order": {"agree": 3, "disagree": 0}, "mean_difference": 0.0733, "mean_absolute_difference_as_percent_of_the_mean_size": 4.3, "mean_absolute_difference_in_changes_between_members_as_percent_of_their_mean_size": 10.3}, "B2GP-PLYP-D3(BJ) against ωB97M-V": {"on_each_member's_sign": {"agree": 3, "disagree": 0}, "on_each_pair's_order": {"agree": 3, "disagree": 0}, "mean_difference": -0.0433, "mean_absolute_difference_as_percent_of_the_mean_size": 2.0, "mean_absolute_difference_in_changes_between_members_as_percent_of_their_mean_size": 0.6}, "CCSD(T) against ωB97M-V": {"on_each_member's_sign": {"agree": 3, "disagree": 0}, "on_each_pair's_order": {"agree": 3, "disagree": 0}, "mean_difference": -0.107, "mean_absolute_difference_as_percent_of_the_mean_size": 4.9, "mean_absolute_difference_in_changes_between_members_as_percent_of_their_mean_size": 5.1}}}]}